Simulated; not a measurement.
{"formula": "Zr4InGeN2", "space_group": "P-6m2", "property": "relaxed structure and formation energy", "method": {"name": "r²SCAN", "program": "dft", "known_error": "On compounds other than oxides and halides in our tests, it missed measured formation enthalpies by 0.06 eV per atom and volumes by 1.6% on average. Its competing phases and elements may have used any of our builds. Put on one zero, their energies agreed within 0.13 meV per atom in nine of ten, but about one magnetic run in fifty ended in another state."}, "notes": ["A learned potential took the relaxation's first steps, and DFT finished it. No distortion of lower symmetry was looked for, except any that an order of spins or orbitals brings, so the crystal may be unstable against one.", "The hull is built from a list of measured and predicted phases of these elements, in the same method. Most of those were relaxed by a learned potential and then loosely by DFT, which in a few left the potential's cell as it was.", "In our tests the cohesive energies of 22 transition metals missed by 0.4 eV per atom on average, and a compound carries its elements' errors in proportion.", "The states at the Fermi level are averaged over about 0.1 eV.", "A label such as Zr1 counts that element's sites, in the structure's order.", "Our list of phases has no other structure of this formula, so none was compared."], "structure": {"cell": {"a": 3.292, "c": 14.212}, "sites": [["Zr", "2g", 0, 0, 0.3503], ["Zr", "2h", "1/3", "2/3", 0.1745], ["In", "1a", 0, 0, 0], ["Ge", "1d", "1/3", "2/3", 0.5], ["N", "2i", "2/3", "1/3", 0.2612]], "relaxed_in": "r²SCAN", "before_relaxation": {"source": "a calculated one from the Open Quantum Materials Database", "space_group": "P-6m2", "cell": {"a": 3.293, "c": 14.299}, "sites": [["Zr", "2g", 0, 0, 0.3497], ["Zr", "2h", "1/3", "2/3", 0.1732], ["In", "1a", 0, 0, 0], ["Ge", "1d", "1/3", "2/3", 0.5], ["N", "2i", "2/3", "1/3", 0.26]]}}, "values": {"formation_energy_eV_per_atom": -1.25, "energy_above_hull_meV_per_atom": 98, "cohesive_energy_eV_per_atom": 6.08, "band_gap_eV": 0.0, "states_at_fermi_level_per_eV_per_atom": 0.41, "unenhanced_sommerfeld_coefficient_mJ_per_K2_per_mol_of_atoms": 0.96, "density_g_per_cm3": 7.22, "volume_Å3_per_atom": 16.67, "magnetic_order": "none", "dimensions_of_bonding": 3, "is_polar": false, "nearest_neighbours_Å": {"Zr–N": 2.27, "Zr–Ge": 2.85, "Zr–In": 3.12}, "neighbours": {"Zr1": "3 N at 2.28 Å, 3 Ge at 2.85 Å and 9 Zr (3 at 3.14 and 6 at 3.29 Å)", "Zr2": "3 N at 2.27 Å, 3 In at 3.12 Å and 9 Zr (3 at 3.14 and 6 at 3.29 Å)", "In": "6 Zr at 3.12 Å and 6 In at 3.29 Å [anticuboctahedron]", "Ge": "6 Zr at 2.85 Å [distorted trigonal prism]", "N": "6 Zr (3 at 2.27 and 3 at 2.28 Å) [NZr₆ octahedron]"}, "shortest_distances_of_other_pairs_Å": {"Ge–Ge": 3.29}, "lowest_mixture_of_other_formulas": [{"formula": "Zr5Ge3N", "space_group": "P6_3/mcm", "share_of_atoms": 0.375, "formation_energy_eV_per_atom": -1.178, "structure_is_by_analogy": true}, {"formula": "InZr4N3", "space_group": "P6_3/mmc", "share_of_atoms": 0.333, "formation_energy_eV_per_atom": -1.591, "structure_is_from": "OQMD"}, {"formula": "ZrN", "space_group": "P6_3/mmc", "share_of_atoms": 0.167, "formation_energy_eV_per_atom": -1.953, "structure_is_from": "our own calculations"}, {"formula": "ZrIn2", "space_group": "I4_1/amd", "share_of_atoms": 0.125, "formation_energy_eV_per_atom": -0.4, "structure_is_from": "the Materials Project"}], "energy_above_that_mixture_meV_per_atom": 98}, "notes_on_the_results": {"notes": ["Through its 3 N, each Zr shares edges with 3 Zr, and corners with 9 Zr (Zr–N–Zr 92 to 179°). That count leaves out In and Ge.", "The formation energy is relative to ω-Zr (lower in r²SCAN than its usual form), tetragonal In, diamond Ge and N₂ molecules.", "The ZrN in the mixture lies 16 meV per atom below a measured form, which is in space group Fm-3m (COD 1538058).", "No lower state came from starting with parallel spins."]}, "run_times": {"relaxation_and_ground_state": ["The learned potential PET-MAD, first guess at the structure, which DFT may not use (8 atoms): 13 s on 4 vCPUs (AMD EPYC).", "r²SCAN single point, 5 runs (8 atoms): from 10 s (98 k-points, spin-polarised) to 17 s (363 k-points, spin-polarised, light settings) on 4 vCPUs (AMD EPYC), summing to 65 s.", "r²SCAN relaxation (8 atoms, 363 k-points, 5 steps): 16 s on 4 vCPUs (AMD EPYC).", "r²SCAN relaxation (8 atoms, 900 k-points, 5 steps): 14 s on 16 vCPUs (AMD EPYC).", "r²SCAN single point with band energies (8 atoms, 432 k-points, bands at 150 k-points): 29 s on 4 vCPUs (AMD EPYC).", "Together these used 12 vCPU-minutes."]}}